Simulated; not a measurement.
{"formula": "HfTiSnO6", "space_group": "P4_2nm", "property": "spin–orbit splittings at the band edges", "method": {"name": "r²SCAN with spin–orbit coupling", "program": "dft", "known_error": "In our tests on 11 semiconductors with no atom heavier than tellurium, r²SCAN's split-off energies were typically 5% under the measured ones (in Carrier and Wei, arXiv:cond-mat/0403409), while its gaps are usually too narrow, and its spin splittings have had only one test against measurement (Sakano et al., arXiv:1205.3005)."}, "notes": ["The bands, and so the gap, were made self-consistent with spin–orbit coupling, with no atom moved.", "The remaining notes are on the crystal's structure and ground state.", "The gap in r²SCAN is typically 20 to 30% too narrow, by our tests."], "structure": {"cell": {"a": 4.736, "c": 9.382}, "sites": [["Hf", "2a", 0, 0, 0], ["Ti", "2a", 0, 0, 0.3316], ["Sn", "2a", 0, 0, 0.6667], ["O", "4c", 0.1919, 0.1919, 0.1747], ["O", "4c", 0.1902, 0.1902, 0.4944], ["O", "4c", 0.2044, 0.2044, 0.8323]], "relaxed_in": "r²SCAN", "starting_structure": "a calculated one from the Alexandria database"}, "values": {"r²SCAN_gap_without_the_coupling_eV": 2.48, "r²SCAN_gap_with_the_coupling_eV": 2.48, "valence_top_at": "Γ", "conduction_bottom_at": "Γ", "valence_spin_splitting_meV": 0, "valence_spin_splitting_coefficient_α_eV_Å": "under 0.05", "conduction_spin_splitting_meV": 0, "conduction_spin_splitting_coefficient_α_eV_Å": "under 0.05"}, "ground_state": {"method": "r²SCAN", "program": "dft", "energy_above_hull_meV_per_atom": 51, "magnetic_order": "none"}, "notes_on_the_results": {"notes": ["Without the coupling, neither edge is a threefold level that lies clear of the other bands, so no split-off energy is given.", "Spins at the valence edge: the band's two branches lie within 1 meV of each other. Near Γ they have no splitting that is linear in k, or one with a coefficient under 0.05 eV Å.", "Spins at the conduction edge: the band's two branches lie within 1 meV of each other. Near Γ they have no splitting that is linear in k, or one with a coefficient under 0.05 eV Å. The fit gives about 0.011, which is too small to be resolved here."]}, "run_times": {"this_property": ["r²SCAN+SOC single point with band energies (18 atoms, 75 k-points, with a search for the band edges over many further k-points): 55 s on 16 vCPUs (AMD EPYC)."]}}